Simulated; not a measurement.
{"material": "HfO2 with Cd on 9.38% of the cation sites and compensating vacancies on 4.69% of the O sites, stress-free", "series": ["HfO2 with 3 X on cation sites and 3 anion vacancies, in a cell of 32 formula units, stress-free: the element X changes", "Fluorite oxides with 3 Cd on cation sites and 3 anion vacancies, in a cell of 32 formula units, stress-free: the host changes", "HfO2 with n Cd on cation sites and n anion vacancies, in a cell of 32 formula units, stress-free: the number n changes"], "method": "Plane-wave PAW DFT in our DFT code, with static nuclei, in a neutral periodic cell of 32 formula units, Hf29Cd3O61. Structures were searched with the learned potential PET-MAD, which also proposed the steps, and relaxed on r²SCAN+rVV10's forces at the k-point (¼, ¼, ¼). Values in r²SCAN, PBEsol and LDA are each relaxed again in that functional, on its own lattice, and HSE06's are single points on the r²SCAN+rVV10 structures. Energies, gaps and charges are taken on four k-points that include Γ, after a search for lower electronic states, which also tries spin in the main method, and in the others if the gap is narrow. A gap is between the last filled and the first empty level there, a defect's included. The smooth cutoff is centred at 570 eV, or 510 eV in HSE06. The cell's edges are free and its angles held. The polar phase's long axis is a, its polar and spacer layers alternate along b, and its polar axis is c. Space groups are those of the pure oxides. The starting state was tested for a plateau by relaxing its atoms further, towards 0.001 eV/Å, and then its cell if they moved, and any fall of over 0.5 meV per formula unit was kept. The reversed states and any minimum on a route weren't tested so. The cations are in one fixed quasi-random arrangement. Coordinations are Hoppe's effective ones, with their weighted bond lengths. The dopants' and vacancies' sites aren't searched again in the reversed state, so it can differ in energy. Uniform reversal is a climbing elastic band on which the rows of anions along c are held in step, as is the ions' net shift along a and b. The atoms are otherwise free. A barrier is its top over the starting state. That top wasn't tested for a second unstable direction, so a lower way may lie beside it. The polarisation is half the charge that a reversal moves along c, by Berry phases. Those phases, and the images' and the reversed state's energies, are at (¼, ¼, ¼). The steepest slope is the field along c at which the band's own path would run downhill throughout. Nothing is relaxed in a field, so it only estimates the intrinsic coercive field. Real films switch by nuclei and moving walls, at lower fields. The free path holds no atoms, and its barrier depends on the cell's size. It was searched with PET-MAD, on which its way between the saddles rests. The other methods have only the saddle that is highest in the main one.", "known_errors": ["The checks against measurements give mean differences, for r²SCAN+rVV10 unless another method is named. Our marks were set beforehand. A value's is in brackets, and changes between compositions or stresses have to be within 50% of their size, with 80% going the right way.", "The polarisation by the tetragonal route, against spontaneous ones inferred from Y-doped HfO2 films: 12% off on 3 values (mark 20%). This met our marks.", "That polarisation, against √3 times the remanent one of (111) HfO2 films with Ce, Y or Zr: 2.1 times as large on 5 values (mark 20%); the changes are 46% off; 2 of 2 go the right way. This missed our marks. A remanent value counts only the part of a film that is polar and switches.", "The steepest slope of a uniform reversal's energy against its polarisation, on the route where it's least, against the coercive fields along c of (111) HfO2 films with Ce, Y or Zr: 7.7 times as large on 5 values (mark 50%). This missed our marks. Films switch by nuclei and moving walls.", "Barriers have no measured values. Other dopants weren't checked, nor the effects of vacancies or strain.", "VASP's r²SCAN+rVV10 differs by 4% on 22 barriers (of 74 meV per formula unit on average).", "In undoped crystals, on 24 barriers (of 106 meV per formula unit on average), the differences from the RPA are 5% for r²SCAN+rVV10, 7% for r²SCAN, 5% for PBEsol, 9% for LDA and 12% for HSE06.", "The free path is searched twice, the second time harder, and the lower sound one is kept. ", "Our DFT code warns that the Berry phases' mesh is coarse, but 2×2×4 k-points changed 15 polarisations by 0.3% at most.", "Another quasi-random arrangement of the dopants changed 48 uniform barriers by 11% on average, and 37 meV per formula unit at most."], "doubts": ["Some of these results are doubtful; see the notes after them."], "starting_state": {"r²SCAN+rVV10": {"a_b_c_A": [5.214, 5.04, 5.078], "volume_per_cation_site_A3": 33.36, "by_element": {"Cd": {"coordination": 5.6, "bond_A": 2.269, "bader_charge_e": 1.32}, "Hf": {"coordination": 6.5, "bond_A": 2.122, "bader_charge_e": 2.72}, "O": {"coordination": 3.4, "bond_A": 2.13, "bader_charge_e": -1.36}}, "mean_anion_shifts_from_fluorite_A": {"tetragonal_along_a": 0.308, "polar_along_c": 0.244, "antipolar_along_c": 0.25}}, "gap_eV": {"r²SCAN+rVV10": 3.36, "HSE06": 4.45}}, "uniform_reversal": {"by the tetragonal structure": {"motion": "The threefold oxygens go back through their fluorite sites, and the same layers end polar.", "no_band_to_a_reversed_state": "In r²SCAN+rVV10 the reversed state relaxed to a structure nearer to the tetragonal phase. It ended 0.38 Å rms from the pure tetragonal phase, with 5 atoms over 0.7 Å from its sites, and 21% of the way to the antipolar phase.", "r²SCAN+rVV10": {"tetragonal_minimum": "a distorted one, in which only 28% of the Hf and Zr that could have eight bonds keep them", "anions'_mean_travel_against_the_cations_A": 0.243, "effective_charge_of_an_anion_over_that_travel_e": -1.98, "images": {"charge_switched_uC_per_cm2": [0.0, 6.8, 14.0, 20.4, 31.3, 39.6, 44.1], "energy_meV_per_formula_unit": [0.0, 8.8, 21.6, 25.9, 11.6, -14.9, -31.2], "largest_force_left_eV_per_A": 0.05}}, "top": {"r²SCAN+rVV10": {"a_b_c_A": [5.184, 5.07, 5.085], "volume_per_cation_site_A3": 33.41, "by_element": {"Cd": {"coordination": 5.8, "bond_A": 2.286, "bader_charge_e": 1.34}, "Hf": {"coordination": 6.4, "bond_A": 2.122, "bader_charge_e": 2.73}, "O": {"coordination": 3.3, "bond_A": 2.132, "bader_charge_e": -1.36}}, "mean_anion_shifts_from_fluorite_A": {"tetragonal_along_a": 0.256, "polar_along_c": 0.125, "antipolar_along_c": 0.132}}, "gap_eV": {"r²SCAN+rVV10": 3.63, "HSE06": 4.73}}}, "with the layers changing roles": {"motion": "The spacer layers turn polar as the polar ones turn into spacers. Halfway is the Pbcn structure, or the tetragonal one where the antipolar shift vanishes.", "no_band_to_a_reversed_state": "In r²SCAN+rVV10 the reversed state relaxed to a structure nearer to the tetragonal phase. It ended 0.30 Å rms from the pure tetragonal phase, with 1 atom over 0.7 Å from its sites, and 17% of the way to the polar phase."}, "across the cation planes": {"motion": "The threefold oxygens go on through a plane of cations, by the Pbcm structure. That moves charge the opposite way to the other two routes.", "barrier_meV_per_formula_unit": {"r²SCAN+rVV10": 171.4, "r²SCAN": 180.5, "PBEsol": 167.0, "LDA": 166.2, "HSE06": 197.5}, "polarisation_uC_per_cm2": {"r²SCAN+rVV10": 69.0, "r²SCAN": 69.8, "PBEsol": 69.3, "LDA": 69.6}, "steepest_slope_as_a_field_there_and_back_MV_per_cm": {"r²SCAN+rVV10": [17.7, 16.9], "r²SCAN": [19.5, 18.7], "PBEsol": [18.7, 19.5], "LDA": [18.4, 22.7]}, "reversed_state's_energy_meV_per_formula_unit": {"r²SCAN+rVV10": 25.9, "r²SCAN": 25.3, "PBEsol": 23.8, "LDA": 24.8}, "r²SCAN+rVV10": {"anions'_mean_travel_against_the_cations_A": 0.748, "effective_charge_of_an_anion_over_that_travel_e": -2.01, "images": {"charge_switched_uC_per_cm2": [0.0, 6.9, 17.3, 32.4, 51.2, 71.0, 92.3, 110.9, 124.8, 132.5, 137.9], "energy_meV_per_formula_unit": [0.0, 8.6, 43.3, 96.3, 148.5, 171.4, 149.0, 101.5, 61.7, 34.9, 25.9], "largest_force_left_eV_per_A": 0.05}}, "top": {"r²SCAN+rVV10": {"a_b_c_A": [5.266, 4.99, 4.983], "volume_per_cation_site_A3": 32.73, "by_element": {"Cd": {"coordination": 5.1, "bond_A": 2.246, "bader_charge_e": 1.32}, "Hf": {"coordination": 6.1, "bond_A": 2.109, "bader_charge_e": 2.71}, "O": {"coordination": 3.1, "bond_A": 2.107, "bader_charge_e": -1.35}}, "mean_anion_shifts_from_fluorite_A": {"tetragonal_along_a": 0.334, "polar_along_c": 0.616, "antipolar_along_c": 0.61}}, "gap_eV": {"r²SCAN+rVV10": 3.55, "HSE06": 4.61}}}}, "lowest_free_path_found": {"search": "PET-MAD relaxed 2 paths, towards 1 reversed state. The one that was kept, by its r²SCAN+rVV10 top, began as the route across the cation planes, taken by single rows of oxygen. It has 11 high summits in PET-MAD, of which r²SCAN+rVV10 refined 1.", "barrier_meV_per_formula_unit": {"r²SCAN+rVV10": 45.7, "HSE06": 49.1}, "PET-MAD": {"deepest_well_on_the_way_under_both_polar_states_meV_per_formula_unit": 8}, "r²SCAN+rVV10": {"barrier_eV_per_cell": 1.46, "barrier_over_the_lowest_uniform_one": 0.27, "rows_of_oxygen_at_the_top": {"under a fifth of the way": 0, "on their way": 3, "over four fifths of the way": 5}}, "top": {"r²SCAN+rVV10": {"a_b_c_A": [5.212, 5.035, 5.083], "volume_per_cation_site_A3": 33.35, "by_element": {"Cd": {"coordination": 5.7, "bond_A": 2.271, "bader_charge_e": 1.33}, "Hf": {"coordination": 6.5, "bond_A": 2.121, "bader_charge_e": 2.72}, "O": {"coordination": 3.3, "bond_A": 2.127, "bader_charge_e": -1.36}}, "mean_anion_shifts_from_fluorite_A": {"tetragonal_along_a": 0.257, "polar_along_c": 0.841, "antipolar_along_c": 0.836}}, "gap_eV": {"r²SCAN+rVV10": 3.65, "HSE06": 4.73}}}, "changes": {"from": "HfO2, stress-free", "the barrier to uniform reversal across the cation planes, in meV per formula unit": {"r²SCAN+rVV10": 3.7, "r²SCAN": -1.5, "PBEsol": -3.5, "LDA": 0.0, "HSE06": -2.6, "methods_agree_on_the_sign": "no"}, "the barrier on the lowest free path found, in meV per formula unit": {"r²SCAN+rVV10": -15.2, "methods_agree_on_the_sign": "yes among these, but there is no value in r²SCAN, PBEsol and LDA"}, "the polarisation that reverses across the cation planes, in μC/cm²": {"r²SCAN+rVV10": 0.8, "r²SCAN": 0.5, "PBEsol": 1.6, "LDA": 2.2, "methods_agree_on_the_sign": "yes"}}, "r²SCAN+rVV10_structure_at_the_top_across_the_cation_planes": {"cell_A": [[10.532, 0.0, 0.0], [0.0, 9.98, 0.0], [0.0, 0.0, 9.965]], "fractional_positions": {"Cd": "0.0104 0.0015 0.9721; 0.2483 0.4995 0.2319; 0.5057 0.4988 0.4649", "Hf": "0.0145 0.0043 0.4725; 0.9880 0.2455 0.2304; 0.9825 0.2377 0.7120; 0.0136 0.5282 0.9759; 0.0137 0.5129 0.4778; 0.9884 0.7341 0.2343; 0.9829 0.7417 0.7283; 0.2309 0.0063 0.2162; 0.2323 0.0122 0.7222; 0.2560 0.2378 0.9647; 0.2648 0.2166 0.4798; 0.2380 0.5139 0.7312; 0.2658 0.7358 0.9914; 0.2602 0.7559 0.4829; 0.5185 0.0089 0.9813; 0.5219 0.0094 0.4684; 0.4939 0.2360 0.2121; 0.4910 0.2303 0.7328; 0.5177 0.5141 0.9838; 0.4945 0.7570 0.2200; 0.4874 0.7343 0.7158; 0.7460 0.0144 0.2257; 0.7361 0.0135 0.7288; 0.7763 0.2421 0.9835; 0.7694 0.2462 0.4774; 0.7299 0.5116 0.2325; 0.7285 0.5120 0.7183; 0.7681 0.7377 0.9672; 0.7632 0.7377 0.4707", "O": "0.1394 0.1759 0.1089; 0.1296 0.1475 0.3485; 0.1211 0.1458 0.5971; 0.1246 0.1509 0.8397; 0.0660 0.4200 0.2813; 0.0700 0.4174 0.6789; 0.1871 0.4245 0.9384; 0.1201 0.6493 0.1018; 0.1310 0.6550 0.3600; 0.1260 0.6446 0.6004; 0.1289 0.6540 0.8466; 0.0559 0.9215 0.2419; 0.2032 0.9420 0.4728; 0.0616 0.9194 0.6979; 0.2059 0.9233 0.9992; 0.3771 0.1007 0.1045; 0.3801 0.1144 0.3498; 0.3814 0.0993 0.6004; 0.3759 0.1009 0.8553; 0.3296 0.3842 0.4076; 0.3140 0.3244 0.7110; 0.4223 0.3349 0.0267; 0.3830 0.6057 0.1138; 0.3653 0.6028 0.5868; 0.3783 0.6090 0.8516; 0.3072 0.8190 0.2413; 0.4464 0.8223 0.4571; 0.3093 0.8295 0.7028; 0.4462 0.8258 0.0010; 0.6288 0.1521 0.1003; 0.6269 0.1551 0.3512; 0.6213 0.1526 0.5995; 0.6248 0.1488 0.8569; 0.5504 0.4247 0.2246; 0.6965 0.4268 0.4630; 0.5540 0.4162 0.7446; 0.6869 0.4187 0.9810; 0.6285 0.6502 0.0998; 0.6210 0.6593 0.3456; 0.6304 0.6561 0.6024; 0.6225 0.6483 0.8506; 0.5584 0.9407 0.2247; 0.6950 0.9259 0.4786; 0.5555 0.9217 0.7308; 0.6975 0.9235 0.9840; 0.8741 0.1059 0.1040; 0.8786 0.1024 0.3513; 0.8744 0.0925 0.5983; 0.8665 0.1189 0.8440; 0.8073 0.3277 0.2290; 0.9504 0.3182 0.4775; 0.8061 0.3293 0.6972; 0.9469 0.3398 0.9945; 0.8718 0.6004 0.1071; 0.8750 0.5974 0.3546; 0.8740 0.6032 0.6005; 0.8709 0.5823 0.8462; 0.8091 0.8273 0.2415; 0.9444 0.8200 0.4807; 0.8047 0.8273 0.7434; 0.9500 0.7959 0.9558"}}, "notes_on_the_results": {"doubts": ["On the route across the cation planes, in r²SCAN+rVV10, r²SCAN, PBEsol and LDA, an atom ends on another site than its own, as when it fills a vacancy. That hop is part of the route's energies and of the charge that it moves.", "r²SCAN+rVV10 found no saddle near the free path's top, which was only relaxed across PET-MAD's path, and wasn't relaxed in other functionals."]}, "run_times": ["tighter r²SCAN+rVV10 relaxations of the phases in our DFT code, 13 runs (93 atoms): 54 to 211 s each on 8 vCPUs (AMD EPYC, Intel Xeon).", "one route's r²SCAN+rVV10 relaxations and elastic bands in our DFT code, with starts and steps from PET-MAD, 3 runs (93 atoms): 485 to 1,759 s each on 8 vCPUs (AMD EPYC).", "a search for paths with PET-MAD, and its r²SCAN+rVV10 saddles in our DFT code, 2 runs (93 atoms): 822 to 1,230 s each on 16 vCPUs (AMD EPYC).", "r²SCAN+rVV10 single points in our DFT code, with a search for lower electronic states and Bader charges (93 atoms): 796 s on 16 vCPUs (AMD EPYC).", "the phases, bands and saddle relaxed again in r²SCAN, in our DFT code, with steps from PET-MAD (93 atoms): 958 s on 8 vCPUs (AMD EPYC).", "tighter r²SCAN relaxations of the phases in our DFT code (93 atoms): 317 s on 8 vCPUs (AMD EPYC).", "r²SCAN single points in our DFT code, with a search for lower electronic states (93 atoms): 384 s on 16 vCPUs (Intel Xeon).", "the phases, bands and saddle relaxed again in PBEsol, in our DFT code, with steps from PET-MAD (93 atoms): 763 s on 8 vCPUs (AMD EPYC).", "tighter PBEsol relaxations of the phases in our DFT code (93 atoms): 210 s on 8 vCPUs (AMD EPYC).", "PBEsol single points in our DFT code, with a search for lower electronic states (93 atoms): 75 s on 16 vCPUs (AMD EPYC).", "the phases, bands and saddle relaxed again in LDA, in our DFT code, with steps from PET-MAD (93 atoms): 1,168 s on 8 vCPUs (AMD EPYC).", "tighter LDA relaxations of the phases in our DFT code (93 atoms): 137 s on 8 vCPUs (AMD EPYC).", "LDA single points in our DFT code, with a search for lower electronic states (93 atoms): 79 s on 16 vCPUs (AMD EPYC).", "HSE06 single points in our DFT code, with a search for lower electronic states (93 atoms): 67 s on one H200.", "r²SCAN+rVV10 single points in our DFT code, with a search for lower electronic states and Berry phases (93 atoms): 688 s on 16 vCPUs (AMD EPYC).", "r²SCAN single points in our DFT code, with a search for lower electronic states and Berry phases (93 atoms): 328 s on 16 vCPUs (AMD EPYC).", "PBEsol single points in our DFT code, with a search for lower electronic states and Berry phases (93 atoms): 131 s on 16 vCPUs (AMD EPYC).", "LDA single points in our DFT code, with a search for lower electronic states and Berry phases (93 atoms): 87 s on 16 vCPUs (AMD EPYC).", "r²SCAN+rVV10 single points in our DFT code, with a search for lower electronic states, 2 runs (93 atoms): 153 to 171 s each on 16 vCPUs (AMD EPYC)."]}